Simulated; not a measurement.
{"formula": "Ir3S8", "space_group": "R-3", "property": "electronic permittivity and Born charges", "method": {"name": "HSE06 perturbation theory, with the ions held, on the structure from r²SCAN, in its magnetic order", "program": "dft", "known_error": "In our tests of HSE06 on 15 magnetic insulators, beside four in which it gave no value or didn't finish, the electronic permittivity was typically 6% from the measured one, and no crystal's mean error was much over 10%, except in two compounds of Eu, whose values were 20 and 51% too high."}, "notes": ["The structure's stability wasn't tested in HSE06.", "The remaining notes are on the crystal's structure and ground state.", "The ground state's two gaps alone don't show whether spin–orbit coupling has inverted the bands.", "r²SCAN can choose the wrong magnetic order, or give one to a crystal that really has none."], "caution": "Some of these results are doubtful; see the notes after them.", "values": {"electronic_permittivity": null, "refractive_index": null, "principal_refractive_indices": null, "birefringence": null, "reflectance_below_the_gap": null, "electronic_polarisability_Å3_per_formula_unit": null, "electronic_permittivity_tensor": null, "born_charges_e": null}, "structure": {"cell": {"a": 7.993, "c": 9.965}, "sites": [["Ir", "9d", 0.5, 0, 0.5], ["S", "6c", 0, 0, 0.129], ["S", "18f", 0.0207, 0.2641, 0.3678]], "relaxed_in": "r²SCAN", "starting_structure": "a calculated one from the Materials Project"}, "ground_state": {"method": "r²SCAN", "program": "dft", "energy_above_hull_meV_per_atom": 0, "magnetic_order": "antiferromagnetic"}, "notes_on_the_results": {"notes": ["The numbers that follow are only as calculated, and are too unsure to count as results. The response to a field didn't converge with the k-points of our usual mesh, and a run on a finer one gave no result.", "Electronic permittivity ε∞, with the ions held: 11.49 in the plane of a and b and 14.27 along c, with a mean of 12.42. Well below the gap and above the vibrations, the mean gives a refractive index of 3.524, and the birefringence is 0.387, with the higher index for a field along c.", "Born charges in e, as means over directions: Ir −1.33 (principal values −2.63, −1.86 and +0.51), S1 +0.95, S2 +0.35 (principal values −0.39, +0.60 and +0.83).", "Where the gap without exact exchange is narrow or closed, as it is here, HSE06's electronic permittivity can be far off.", "Spin–orbit coupling may invert the bands, and these values, which leave it out, could then be far off.", "The remaining notes are on the crystal's structure and ground state.", "Learned potentials relaxed some other structures of this formula and put them higher, and DFT didn't calculate them, so one may still be lower.", "In r²SCAN, a gap as narrow as this crystal's is often half the real one, or less."]}, "run_times": {"this_property": ["HSE06 single point (22 atoms, 3×3×3 k-mesh, spin-polarised): 47 s on 16 vCPUs (AMD EPYC).", "HSE06 DFPT permittivity and Born charges with their ground state (22 atoms, 3×3×3 k-mesh, spin-polarised): 26 min on 32 vCPUs (AMD EPYC).", "PBEsol single point, 2 runs: 10 s (11 atoms, 500 k-points) and 16 s (22 atoms, 3×3×3 k-mesh, spin-polarised) on 4 vCPUs (AMD EPYC).", "PBEsol single point, 3 runs (22 atoms, 320 k-points): from 7 s to 22 s (spin-polarised) on 16 vCPUs (AMD EPYC), summing to 49 s.", "PBEsol single point with band energies (11 atoms, 250 k-points, bands at 246 k-points): 7 s on 16 vCPUs (AMD EPYC).", "HSE06 DFPT permittivity and Born charges with their ground state, unfinished (22 atoms, 98 k-points, spin-polarised): 10 h on 32 vCPUs (AMD EPYC).", "Together these used 334 vCPU-hours."]}}